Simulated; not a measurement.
{"film": "amorphous In₂O₃", "defect": "an added H₂ molecule", "series": "H₂ molecules in amorphous In₂O₃, from site to site", "method": "Plane-wave PAW DFT in our DFT code, at the one k-point (¼, ¼, ¼) and at the film's own fixed lattice. r²SCAN found the structures, with the middle of a smooth cutoff at 330 eV in the searches and then at 540 eV. HSE06, DD-PBE0 and HISS are single points at those structures, at 510 eV. DD-PBE0 has 1/ε∞ = 0.243 of exact exchange, by the film's calculated ε∞, and HISS is a double range-separated hybrid. An even number of electrons was relaxed without spin, and then tested for a lower magnetic state in r²SCAN, but in the hybrids only at saddles with a narrow gap. \"HSE06, relaxed\" is no single point, but has each structure converged again in HSE06. At each charge DFT relaxed starting structures about the site, and for a full shell that stayed there a learned potential proposed more. The lowest form at the site was taken, which needn't be the lowest in the cell. Where hops were searched, it then settled, step by step, into any lower minimum that it reaches with its electrons kept, either over less than 0.2 eV or, if that minimum is no hop away, by a way no higher than its lowest hop. Values are for the settled form unless they say otherwise. Only intact H₂ was searched, and a split pair may lie lower. Its turning is treated as a harmonic vibration, which is crude in a wide void. A formation energy has the Fermi level at the conduction edge, counts O from ½O₂ and H from ½H₂ at rest, and has Kumagai and Oba's correction for a charge's images. A level (q/q′) is the Fermi level at which those charges tie. Levels are counted from the same method's conduction edge in the perfect cell, with its atoms at rest, so a negative one is in the gap and a positive one in the band. That edge is at Γ, from a 2×2×2 mesh. Electrons that spread over more than a quarter of the atoms are the band's, and give no value. Atoms' shares and charges, lengths and harmonic wavenumbers are r²SCAN's. A free energy adds the ideal gas and three modes for each atom that comes or goes, and no other change in the film's vibrations or edges. To see whether the glass itself had relaxed, each full shell's form was undone, with any missing O put back in the best of up to 25 holes. A form one hop away wasn't, and may include such a gain. It's the end of one of the lowest few hops, and others may end lower. In, Ga and Zn count as bonded to O within 2.65, 2.35 and 2.5 Å, and to H within 2.45, 2.2 and 2.25. A bond to O is broken or made if it passes that by 0.15 Å on both sides. Coordinates are in Å from the O, the vacant site, the H or the middle of two H.", "film's_making": "The film is modelled by 7 cubic, periodic and stoichiometric cells of 180 atoms, with no surface and no hydrogen of their own. A learned potential cooled each from a melt, at 30 K/ps from 1,900 to 700 K, at no pressure. Most compositions were cooled more slowly, but those like this one then tend to crystallise. 5 more of this film's cells were dropped for beginning to crystallise. r²SCAN relaxed the cells to zero pressure, though a cube keeps a shear stress of about 1 GPa, and aged them: it put a vacancy (neutral, and +2) or a proton at each O, or a hydride beside each metal atom, relaxed, undid that and relaxed again, and kept any form that was over 0.04 eV lower with no O–O or metal–metal bond. A wider search can still find lower ones. A sputtered or ALD film isn't made so, and its structure may differ.", "known_errors": "At 34 sites r²SCAN's search was repeated with twice the effort and another seed. Of their 60 forms, 49 kept their energy within 0.05 eV. Seven came out lower, by up to 0.4 eV (about 30% of r²SCAN's gap), and four higher, by up to 0.75. Forms in five compositions were relaxed again in cells eight times as large, in r²SCAN at the lower cutoff and with no new search. Some bare vacancies then gave their electrons to the band, and fell by 0.4 to 1.5 eV (30% of r²SCAN's gap or more), so the small cell can hold forms that a film wouldn't. They were all three neutral ones whose filled level lay within 0.3 eV of the conduction edge, three of 13 from there to 0.7, and seven of nine at +1 within 0.6, but none of 13 deeper forms. With electrons kept at the defect, 39 levels moved by 0.05 eV (root mean square; 4% of that gap), and 81 formation energies by 0.06, but 20 others, in which more than five atoms move over 0.5 Å, by 0.18 (15%). At the same structures, 16 r²SCAN levels differed in VASP by 0.04 eV, and 40 formation energies by 0.07 (root mean squares; 3 and 5% of the gap). From each method's conduction edge, 29 levels lay on average 0.57 eV higher in r²SCAN than in the RPA with G₀W₀'s edge, and 0.40 higher in HSE06 (19 and 14% of G₀W₀'s gap). DD-PBE0's and HISS's differed from the RPA's by 2 and 5% of it (root mean squares), though their gaps are 17% wider.", "lab_check": "We found no measured energy of H₂ in such a film, so that is unchecked. In crystalline ZnO, r²SCAN's harmonic H–H stretch was 1.4% under the one that measured lines imply.", "cell": {"atoms": "In72 O108", "side_Å": 13.43, "film's_density_g/cm³": 6.77}, "site": "cell 5, site 140, an O that was chosen beside its cell's widest void", "cell's_gap_eV": {"r²SCAN": 1.09, "HSE06": 1.99, "DD-PBE0": 2.61, "HISS": 2.88, "HSE06, relaxed": 2.06}, "charges": [{"charge": "0", "starting_structures": "33, of which 10 went to another place or bonding", "hydrogen_is": "H₂", "hydrogen": [{"nearest_O_Å": 2.227, "other_H_Å": 0.751, "Bader_charge_e": -0.04}, {"nearest_O_Å": 2.212, "other_H_Å": 0.751, "Bader_charge_e": 0.01}], "from_the_chosen_site_Å": 2.27, "film's_change": {"furthest_move": "O by 0.23 Å"}, "atoms_within_3.5_Å_xyz": "H 0.02 0.03 0.37; H -0.02 -0.03 -0.37; O 1.60 -0.79 1.72; O -0.68 0.76 -2.33; In -2.24 0.97 -0.91; O -2.54 -1.01 -0.38; O 0.37 -2.61 -0.90; O 2.59 0.75 -1.12; In -1.44 -2.54 0.31; In 2.65 0.90 1.02; O -2.15 1.68 1.20; O 0.22 2.96 -0.47; In 1.08 1.83 -2.30; In 1.73 -2.58 0.63; In -0.39 2.81 1.63; O 1.45 2.06 2.27; O -0.16 -2.86 1.87", "H's_wavenumbers_cm⁻¹": [4233, 660, 592, 421, 373, 309], "formation_energy_eV": {"r²SCAN": 0.23, "HSE06": 0.31, "DD-PBE0": 0.3, "HISS": 0.21, "HSE06, relaxed": 0.33}, "a_lower_form_one_hop_away": {"hop": "from H₂ to one H on metal and a hydroxyl", "barrier_in_r²SCAN_eV": 0.35, "formation_energy_eV": {"r²SCAN": 0.13, "HSE06": 0.12, "DD-PBE0": 0.12, "HISS": 0.04, "HSE06, relaxed": 0.14}}, "to_add_for_a_free_energy_eV": {"for its H, against 0.05 bar of H₂": {"100 °C": 0.61, "250 °C": 0.83, "400 °C": 1.04}}}], "note_on_the_runs": "A run of rough relaxations has up to four, with the time of all and the steps of the longest.", "run_times": ["rough r²SCAN relaxations of a search, in our DFT code, 11 runs (180 to 182 atoms): 38 to 470 s each on 8 vCPUs (AMD EPYC).", "relaxations with a learned potential, and not DFT (182 atoms): 6 s on one shared H100.", "r²SCAN relaxation and single point, in our DFT code (182 atoms): 384 s on 8 vCPUs (AMD EPYC).", "single points in HSE06, DD-PBE0, HISS, with the search for lower states, in our DFT code, 2 runs (180 to 182 atoms): 36 to 47 s each on one H200.", "HSE06 relaxation and single point, in our DFT code, 2 runs (180 to 182 atoms): 24 to 33 s each on one H200.", "r²SCAN force constants by finite differences, in our DFT code (182 atoms): 550 s on 8 vCPUs (AMD EPYC).", "the molecule H₂ in each method, in our DFT code (2 atoms): 69 s on one H200.", "r²SCAN relaxation and single point, in our DFT code (180 atoms): 15 s on one H200.", "single points in r²SCAN, HSE06, DD-PBE0, HISS, with the search for lower states, in our DFT code (180 atoms): 147 s on one H200.", "single points in HSE06, with the search for lower states, in our DFT code (180 atoms): 46 s on one H200."]}